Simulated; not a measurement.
{"formula": "BaMoOF4", "space_group": "Pbcm", "property": "relaxed structure and formation energy", "method": {"name": "r²SCAN+U (U = 2.7 eV on Mo)", "program": "our DFT code", "known_error": "On oxides and halides with a U in our tests, it missed measured formation enthalpies by 0.03 eV per atom and volumes by 1% on average. Its competing phases and elements may have used any of our builds. Put on one zero, their energies agreed within 0.13 meV per atom in nine of ten, but about one magnetic run in fifty ended in another state."}, "notes": ["A learned potential took the relaxation's first steps, and DFT finished it. No distortion of lower symmetry was looked for, except any that an order of spins or orbitals brings, so the crystal may be unstable against one.", "The energies of the metals with a U, and of O₂, F₂ and Cl₂, each have a shift that is fitted to measured formation enthalpies.", "In our tests on fluorides of Cr and Co, the method favoured the metal's higher valence by about 0.2 eV per metal atom, which bears on the energy above the hull.", "A label such as F1 counts that element's sites, in the structure's order.", "The formation energy is relative to bcc Ba, Mo's fitted energy, O₂'s fitted energy and F₂'s fitted energy.", "Our list of phases has no other structure of this formula, so none was compared.", "In r²SCAN+U, our DFT code puts Mo₂O₃, of which our lists have no measured sample, 0.2 eV per Mo below a mixture of Mo and MoO₂, with the metal at its fitted energy. VASP, whose U acts on other orbitals, puts it 0.1 eV above. So the energy of a reaction in which trivalent Mo changes its valence is unsure by a few tenths of an eV per Mo, which can bear on the energy above the hull. The U also works against Mo–Mo bonds, and removes the pairs of MoO₂'s measured structure.", "The gap in r²SCAN+U may be too narrow, but a U on Mo or W can also open a gap in a crystal that is really a metal.", "r²SCAN+U can choose the wrong magnetic order, or give one to a crystal that really has none."], "caution": "Some of these results are doubtful; see the notes after them.", "structure": {"cell": {"a": 5.198, "b": 14.048, "c": 5.72}, "sites": [["Ba", "4d", 0.2401, 0.0917, 0.25], ["Mo", "4d", 0.1889, 0.8246, 0.25], ["O", "4c", 0.9493, 0.25, 0], ["F", "4d", 0.1135, 0.4181, 0.25], ["F", "4d", 0.4817, 0.2509, 0.25], ["F", "8e", 0.3329, 0.5796, 0.5173]], "relaxed_in": "r²SCAN+U (U = 2.7 eV on Mo)", "before_relaxation": {"source": "a guess, made by putting other elements into another crystal's structure, and relaxing or resizing it with learned potentials", "space_group": "Pbcm", "cell": {"a": 5.08, "b": 14.266, "c": 5.641}, "sites": [["Ba", "4d", 0.2463, 0.0913, 0.25], ["Mo", "4d", 0.1859, 0.8264, 0.25], ["O", "4c", 0.905, 0.25, 0], ["F", "4d", 0.1226, 0.416, 0.25], ["F", "4d", 0.4597, 0.2638, 0.25], ["F", "8e", 0.3193, 0.576, 0.5076]]}}, "values": {"formation_energy_eV_per_atom": -3.267, "energy_above_hull_meV_per_atom": 0, "band_gap_eV": 1.23, "gap_is_direct": true, "least_direct_gap_eV": 1.23, "density_g_per_cm3": 5.17, "volume_Å3_per_atom": 14.92, "magnetic_order": "ferromagnetic", "kind_of_order_is_decided_in_this_method": false, "net_moment_μB_per_formula_unit": 2.0, "dimensions_of_bonding": 3, "is_polar": false, "nearest_neighbours_Å": {"Mo–O": 1.91, "Mo–F": 2.0, "Ba–F": 2.56}, "neighbours": {"Ba": "10 F at 2.56 to 3.35 Å and 2 O at 3.05 Å [BaF₁₀O₂ cuboctahedron; 2 more F at 3.83 Å]", "Mo": "2 O at 1.91 Å and 4 F (1 at 2.00, 2 at 2.04 and 1 at 2.05 Å) [MoO₂F₄ octahedron, angles 82 to 97°]", "O": "2 Mo at 1.91 Å (136° apart) and 2 Ba at 3.05 Å", "F1": "1 Mo at 2.05 Å and 3 Ba (2 at 2.94 and 1 at 3.05 Å)", "F2": "1 Mo at 2.00 Å and 1 Ba at 2.56 Å", "F3": "1 Mo at 2.04 Å and 3 Ba (1 at 2.70, 1 at 2.79 and 1 at 3.35 Å)"}, "shortest_distances_of_other_pairs_Å": {"Mo–Mo": 3.55, "Ba–Mo": 3.76}, "lowest_mixture_of_other_formulas": [{"formula": "BaMoF6", "space_group": "P-1", "share_of_atoms": 0.571, "formation_energy_eV_per_atom": -3.37, "structure_is_by_analogy": true}, {"formula": "BaF2", "space_group": "Fm-3m", "share_of_atoms": 0.214, "formation_energy_eV_per_atom": -4.197, "structure_is_from": "the Materials Project"}, {"formula": "MoO2", "space_group": "P4_2/mnm", "share_of_atoms": 0.214, "formation_energy_eV_per_atom": -2.052, "structure_is_from": "the Materials Project"}], "energy_above_that_mixture_meV_per_atom": -2}, "notes_on_the_results": {"notes": ["The hull is built from a list of measured and predicted phases of these elements, in the same method. Most of those were relaxed by a learned potential and then loosely by DFT, which in a few left the potential's cell as it was. Where a further search of such a phase's structure and magnetic order ended lower and lowers the hull, that result counts.", "Through its 2 O and 10 F, Ba shares faces with 2 Ba and 3 Mo, edges with 4 Ba and 1 Mo, and corners with 4 Ba and 3 Mo. Through its 2 O and 4 F, Mo shares faces with 3 Ba, an edge with 1 Ba, and corners with 3 Ba and 2 Mo (Mo–O–Mo 136°).", "The magnetic order is undecided, since the lowest states are too close to rank with confidence.", "Occupations of the d shells' natural orbitals, out of 1 for each spin, with U = 2.7 eV on Mo: Mo, majority 0.95 × 2, 0.41, 0.35, 0.28 and minority 0.30, 0.26, 0.19, 0.14 × 2.", "The electrons with a U may settle in several states, and this is the lowest that a search found in this cell.", "The band gap is direct, at Γ. Both edges of the gap belong to the majority spin."]}, "run_times": {"relaxation_and_ground_state": ["The learned potential PET-MAD, first guess at the structure, which DFT may not use (28 atoms): 18 s on 4 vCPUs (AMD EPYC).", "Our DFT code, r²SCAN+U single point, 13 runs (28 atoms): from 14 s (18 k-points, light settings) to 48 s (18 k-points, spin-polarised, light settings) on 4 vCPUs (AMD EPYC), summing to 6.0 min.", "Our DFT code, r²SCAN+U single point, 14 runs: from 14 s (56 atoms, 8 k-points, spin-polarised, light settings) to 38 s (28 atoms, 100 k-points, spin-polarised) on 16 vCPUs (AMD EPYC), summing to 5.2 min.", "Our DFT code, r²SCAN+U search for the lowest filling of the orbitals, 2 runs (28 atoms, 9 k-points, spin-polarised, light settings): 20 s to 4.9 min each on 4 vCPUs (AMD EPYC).", "Our DFT code, r²SCAN+U relaxation, 3 runs (28 atoms): from 14 s (50 k-points, 2 steps) to 44 s (50 k-points, spin-polarised, 8 steps) on 16 vCPUs (AMD EPYC), summing to 78 s.", "Our DFT code, r²SCAN+U single point with band energies, 2 runs (28 atoms, 100 k-points, spin-polarised): 30 s (bands at 4 k-points) and 36 s (bands at 47 k-points) on 16 vCPUs (AMD EPYC).", "Together these used 2.8 vCPU-hours."]}}